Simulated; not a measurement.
{"defect": "a dangling bond on N, backed by two Ga and one Al", "passivant": "O in place of the N", "place": "1.1 Å into the Al₀.₂₅Ga₀.₇₅N from interface 2, the N face, (000-1), of Al₀.₂₅Ga₀.₇₅N under SiO₂", "stack": "SiO₂ on the polar faces of Al₀.₂₅Ga₀.₇₅N", "series": ["one dangling bond's passivants (at H175, a dangling bond on N, backed by two Ga and one Al) in a stack of SiO₂ on the polar faces of Al₀.₂₅Ga₀.₇₅N, by the passivant", "O in place of the N on the dangling bonds in a stack of SiO₂ on the polar faces of Al₀.₂₅Ga₀.₇₅N"], "model": "The clean cell has 266 atoms and is 11.5 × 11.5 Å in the plane. It repeats 12 Å of Al₀.₂₅Ga₀.₇₅N and 13 Å of amorphous SiO₂, with no vacuum. In the plane the Al₀.₂₅Ga₀.₇₅N has r²SCAN's lattice constant of GaN (a = 3.184 Å). About a quarter of each plane's cations are Al, at random, but its band edges are an ordered alloy's. The film is one small, fully bonded network of about 2.3 g/cm³, which stands in for the glass. Interface 1 has nine Ga–O and three Al–O bonds to the film. Interface 2 has seven N–Si and four N–Ga bonds to the film, with four Ga atoms in the film beside it. Both faces' bonding was chosen by counting electrons, to fill every bond and to offset the crystal's polarisation. The cell has one threefold Al atom and three threefold O atoms. The cell began with the bonds of a model of SiO₂ on the polar faces of GaN. That is one of 48 networks that were annealed by switching bonds under a model of springs, with six H atoms on chosen sorts of site. The learned potential PET-MAD relaxed the lowest, and r²SCAN chose among eight for a low energy, a clean gap, a small field in the channel and a usual density. The cell was aged until 47 anneals and pushes with PET-MAD proposed nothing that r²SCAN put 0.01 eV lower. r²SCAN then relaxed its atoms and its period. A real interface has many local structures, and this is only one.", "method": "Plane-wave PAW DFT in our DFT code, with waves that fade out about a cutoff of 510 eV and end at 561, the one k-point (¼, ¼, ¼) and 0.01 eV of Gaussian smearing. The meta-GGA r²SCAN and the screened hybrid HSE06 each relaxed all the atoms, at a fixed lattice. The learned potential PET-MAD, which knows no charge, relaxed 12 starts of the bare defect and 17 with the passivant, and proposed their forms. Rough neutral single points, and then the relaxed states' orbitals, suggested which charges could be stable with the Fermi level between about -0.9 and 5.3 eV on HSE06's scale below. No charge past ±4 was tried, nor past ±2 in a cell that differs from the clean one only by an O atom or an added H. r²SCAN relaxed the likeliest forms, and any that were built by rule, with the charge +3, +2, +1, 0 or −1 when bare and +2, +1 or 0 with the passivant. HSE06 relaxed the lowest of them, and further starts. Each charge's lowest state was then solved again with a free spin and a search for lower electronic states. A charge counts only if it stays at the defect, and its periodic images are removed by this study's own solution of Komsa and Pasquarello's model for layered dielectrics. The single points are only of the charges that HSE06 holds. So small a cell can't show a shallow level. A layer's band edges are calculated apart, in the same functional on a k-mesh, and lined up by the potential at its inner atoms. They are the bulk material's, and lack a thin layer's confinement, though a monolayer's are those of the lone sheet. A crystal's have r²SCAN's shift from spin–orbit coupling, which nothing else has, and a glass's lie in the tails of its bands. No energy has vibrations or temperature.", "known_errors": "Against 10 measured activation energies of H₂'s reaction with dangling bonds and of the H's loss, with zero-point terms, HSE06 was 0.35 eV off on average (16% of their size). That missed our marks, but beat predicting no change between like cases. The others' mean misses were: HISS 0.36 eV (17%), r²SCAN 0.39 eV (18%). At the Si and Ge of a channel, its barriers counted from H₂ in the gas were on average 0.33 eV too low (21%), and its energies to free an H atom 0.48 eV too high (18%). Some of the measured barriers count from H₂ dissolved in the oxide, which could move that first error by 0.1 eV (6%) either way. Those are all in Si, SiGe, SiC or SiO₂, and no other material's, passivant's or step's energy was checked. r²SCAN's anharmonic X–H stretches were on average 2.6% from 12 measured ones, some of them on free surfaces. That failed our check, as it did no better between like cases than predicting no change. Against 10 measured levels of dangling bonds at Si and SiC under SiO₂, HSE06 was 0.58 eV off on average (28% of the gap). That failed our check, as it did no better between like cases than predicting no change. On Si its +1/0 levels were on average 0.31 eV too low (28%), and its 0/−1 levels 0.13 eV too high (12%). On SiC those of a C adatom over a second-layer C, which may not be the measured centre, were 2.01 eV too high (62%). On the hollow site, which was tried afterwards, its +1/0 level was 0.43 eV too low (13%), and its 0/−1 level 0.92 eV too high (28%). Against 46 measured levels of main-group defects in bulk crystals, placed in the middle of such stacks' channels, HSE06 gave a value for 43, and was 0.13 eV off on average (7% of the gap). That missed our marks, but beat predicting no change between like cases. Against 24 measured levels of transition metals placed likewise, HSE06 was 0.18 eV off on average (13% of the gap). That passed our check. Against 9 measured levels in insulators, which are less surely assigned, HSE06 gave a value for 7, and was 0.54 eV off on average (8% of the insulator's calculated gap), mostly too low. That missed our marks, but beat predicting no change between like cases. Against 36 measured valence offsets at insulators, HSE06 was 0.73 eV off on average (36% of their size), mostly too low. That missed our marks, but beat predicting no change between like cases. HSE06's isotropic hyperfine couplings were a median of 22% from 9 measured ones. That missed our marks, but beat predicting no change between like cases. This stack's HSE06 barrier for holes from Al₀.₂₅Ga₀.₇₅N into amorphous SiO₂, at its (0001) face, is 2.27 eV (70%) under one laboratory's measurement. A 4×4 k-mesh moved r²SCAN's formation energies of seven defects by up to 0.03 eV (about 1%) in a stack on Si that is 12 Å wide, and a Si vacancy's by 0.18 eV (about 5%) in one of 11 Å. The search for forms had one round unless the method says two, and it can miss a lower one, above all in a glass. After one round, a harder search put some charge over 0.1 eV lower in r²SCAN in 18 of 70 random defects, by 0.55 eV on average (19% of those formation energies) and up to 1.3. After two, a third round did so in 8 of 50 others, by 0.47 eV on average (23% of those formation energies) and up to 1.0. A state with fewer than two unpaired electrons had our DFT code's light search for lower electronic states, and its standard one lowered none of 180 such states. In 139 defects, VASP's r²SCAN levels on the same structures differed by 0.02 eV on average (0.8% of the first layer's HSE06 gap). In 73 cases drawn at random, a wider search from another seed found a passivated form over 0.1 eV lower in r²SCAN for 21, by up to 3.44 eV (74% of its binding energy). In 69 cases, VASP's r²SCAN binding energy on the same structures differed by 0.03 eV on average (0.5%).", "notes": ["With the passivant: None of the other charges that were tried gave HSE06 a deep level in that range. This cell can't show a shallow level."], "conventions": "Edges, levels and orbitals count from each functional's own valence edge of Al₀.₂₅Ga₀.₇₅N, where that layer comes nearest to the bare defect. A built-in field makes that edge vary with depth, which moves any energy that changes the charge. A binding energy is what it takes to remove the passivant, and a reaction energy is negative where passivation gives energy off. An energy at an edge or at mid-gap has the Fermi level there in Al₀.₂₅Ga₀.₇₅N, and each defect in its lowest held charge. Atoms keep their numbers in the clean stack, added ones follow those, and z runs across the layers. Each near atom is at its periodic image nearest the defect, so a bond may cross the cell's edge. An IAO charge is an atom's charge in our DFT code's intrinsic atomic orbitals.", "band_edges_eV": {"HSE06": {"Al₀.₂₅Ga₀.₇₅N": {"valence": 0.0, "conduction": 3.72}, "amorphous SiO₂": {"valence": -0.88, "conduction": 6.59}}, "HISS": {"Al₀.₂₅Ga₀.₇₅N": {"valence": 0.0, "conduction": 4.6}, "amorphous SiO₂": {"valence": -1.09, "conduction": 7.45}}, "TASK": {"Al₀.₂₅Ga₀.₇₅N": {"valence": 0.0, "conduction": 3.68}, "amorphous SiO₂": {"valence": -0.72, "conduction": 7.78}}, "r²SCAN": {"Al₀.₂₅Ga₀.₇₅N": {"valence": 0.0, "conduction": 2.9}, "amorphous SiO₂": {"valence": -0.59, "conduction": 5.77}}, "G₀W₀ from HSE06, in the bulk crystal, on HSE06's scale, with no like correction to the defect's levels": {"known_error": "G₀W₀'s edges aren't shown to be better than the hybrids'. It has no vertex terms or vibrations, its gap of Si is 1.41 eV, or 26% over the 1.12 measured at room temperature, and a start from r²SCAN made seven crystals' gaps 6 to 15% narrower.", "Al₀.₂₅Ga₀.₇₅N": {"valence": -0.83, "conduction": 3.65}}}, "reaction_energy_at_mid-gap_eV": {"exchanging atoms with O₂ molecules and N₂ molecules": {"HSE06": -4.48, "HISS": -4.56, "r²SCAN": -4.3}}, "effect on the gap of Al₀.₂₅Ga₀.₇₅N": {"bare, it has a deep level in the gap; with the passivant, it is neutral across the gap": ["HSE06", "HISS", "r²SCAN"]}, "lowest_held_charges_as_the_Fermi_level_rises_through_that_gap": {"bare": {"HSE06": ["0", "−1"], "HISS": ["0", "−1"], "TASK": ["0", "−1"], "r²SCAN": ["0", "−1"]}, "passivated": {"HSE06": ["0"], "HISS": ["0"], "r²SCAN": ["0"]}}, "charge_transition_levels_eV": {"bare": {"0/−1": {"HSE06": 1.75, "HISS": 2.21, "TASK": 1.23, "r²SCAN": 1.24}}, "passivated": "No deep level was found."}, "agreement_of_the_functionals": {"all_give_the_reaction_with_the_elements_one_sign": true, "all_give_one_effect_on_the_gap": true}, "bare_at_mid-gap_in_HSE06": [{"charge": "−1", "net_spin_moment_mu_B": 0, "atoms": [{"atom": "N2", "bonds_angstrom": {"Al16": 1.792, "Ga18": 1.838, "Ga28": 1.846}, "bond_angles_degrees": [113.8, 115.6, 116.7], "iao_charge": -0.99, "iao_charge_in_the_clean_stack": -0.88}], "largest_move_of_a_host_atom_angstrom": {"within 5 Å": 0.15, "beyond": 0.05}, "localised_orbitals": [{"eV": 1.32, "spin": "both", "filling": 1.0, "share_on_the_near_atoms": 0.92, "largest_shares": {"N2": 0.64}}], "included_correction_for_periodic_images_eV": 0.13}], "passivated_in_HSE06": [{"charge": "0", "net_spin_moment_mu_B": 0, "atoms": [{"atom": "O267", "bonds_angstrom": {"Al16": 1.8, "Ga18": 1.899, "Ga28": 1.917}, "bond_angles_degrees": [114.2, 116.3, 117.7], "iao_charge": -0.78}], "new_bonds_angstrom": {"Al16–O267": 1.8, "Ga18–O267": 1.9, "Ga28–O267": 1.92}, "largest_move_of_a_host_atom_angstrom": {"within 5 Å": 0.05, "beyond": 0.02}, "included_correction_for_periodic_images_eV": 0.0, "near_atoms_angstrom": {"O267": [0.0, 0.0, 0.0], "Al16": [-0.43, -1.7, 0.42], "Ga18": [1.76, 0.59, 0.39], "Ga28": [-1.36, 1.32, 0.31], "Ga47": [0.0, 0.06, 2.89], "N31": [-0.4, -1.74, 2.29], "N43": [-1.34, 1.32, 2.25], "N33": [1.79, 0.62, 2.32], "N1": [0.85, -2.94, -0.17], "N9": [-2.12, -2.23, -0.11], "O167": [-0.35, -1.89, -2.48], "N4": [3.09, -0.69, -0.1], "N3": [-0.85, 3.04, -0.34], "N10": [-3.08, 0.77, -0.36], "N5": [2.25, 2.32, -0.34], "O162": [0.87, 1.96, -2.68], "H176": [3.18, -0.65, -1.11]}}], "charges_tried_and_not_held_with_the_passivant": {"HSE06": {"+2": "the charge or a change of bonds went elsewhere in the stack", "+1": "an electron lay in the stack's own empty states, wholly or in part"}, "r²SCAN": {"+2": "a hole lay in the stack's own filled states, wholly or in part", "+1": "a hole lay in the stack's own filled states, wholly or in part"}}, "run_times": ["r²SCAN relaxation in our DFT code, 14 runs (265 to 266 atoms): 43 to 1,714 s each on 16 vCPUs (AMD EPYC, AMD EPYC 9R45, Intel Xeon).", "search of the defect's forms with the learned potential PET-MAD, 2 runs (265 atoms): 137 to 278 s each on 16 vCPUs (AMD EPYC, Intel Xeon).", "r²SCAN single point with a search for lower states in our DFT code, 7 runs (265 to 266 atoms): 145 to 761 s each on 16 vCPUs (AMD EPYC, Intel Xeon).", "r²SCAN rough single points on the proposed forms in our DFT code, 2 runs (265 atoms): 119 to 323 s each on 16 vCPUs (Intel Xeon).", "HSE06 relaxation in our DFT code (266 atoms): 25 s on one H100.", "HSE06 single point with a search for lower states in our DFT code, 4 runs (265 to 266 atoms): 35 to 72 s each on one H200.", "HSE06 relaxation in our DFT code, 2 runs (265 atoms): 402 to 2,353 s each on 32 vCPUs (AMD EPYC).", "HSE06 relaxation in our DFT code, 4 runs (265 atoms): 421 to 1,667 s each on 16 vCPUs (Intel Xeon, Intel Xeon 6975P-C).", "HISS single point with a search for lower states in our DFT code, 2 runs (265 atoms): 49 to 55 s each on one H200.", "HISS single point with a search for lower states in our DFT code, 2 runs (265 to 266 atoms): 53 to 73 s each on one H100.", "TASK single point with a search for lower states in our DFT code, 3 runs (265 to 266 atoms): 122 to 236 s each on 16 vCPUs (AMD EPYC).", "HSE06 single point with a search for lower states in our DFT code (265 atoms): 1,105 s on 32 vCPUs (AMD EPYC)."]}